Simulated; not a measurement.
{"formula": "K3AlAs2", "space_group": "P-1", "property": "point defect", "of": {"defect": "Mg on Al's site", "site": ["Al", "2i", 0.4287, 0.2815, 0.0771]}, "method": {"name": "HSE06 supercell at one k-point, with the atoms held where r²SCAN+rVV10 left them after a search in PBEsol, and corrected for its size", "program": "VASP 6.6.1, with our DFT code for the band gap and the permittivities, and pydefect 0.10.1 for the correction", "known_error": "Only two deep acceptors' levels were checked, which were 0.06 and 0.13 eV deeper than measured; it binds localised holes less deeply than our study in r²SCAN, by up to 2 eV in the widest gaps."}, "notes": ["Charges from +1 to −1 were calculated, in a supercell of 96 atoms whose images lie 12.6 Å apart. There, at one mean-value k-point, away from Γ, VASP relaxed twelve defect structures with PBEsol, and then, with r²SCAN+rVV10, the best at each charge that the defect held. A relaxation stops, often at its first step in the second functional, once it is predicted to gain under 4 meV more in the first or 8 meV in the second, and that gain is counted. One that runs out of steps may have up to 50 meV left. The size correction (after Kumagai and Oba) uses a static permittivity of 9.0 to 13.5 by axis. Of three sites it is on the one that is lowest at a charge of −1, by 0.50 and 0.57 eV in PBEsol. Its other charges were started only there, and on another site its levels may differ. Of the four sites that Al has, only three were calculated.", "Only the nearest neighbours are listed, so longer bonds may be left out."], "caution": "Some of these results are doubtful; see the notes after them.", "values": {"host_band_gap_eV": 1.16, "stable_charges": [0, -1], "further_charges_may_be_stable": true, "transition_levels": [{"charges": "0/-1", "above_valence_band_eV": null, "below_conduction_band_eV": null}]}, "structure": {"cell": {"a": 8.983, "b": 12.05, "c": 15.443, "alpha": 96.96, "beta": 106.77, "gamma": 108}, "sites": [["K", "2i", 0.0122, 0.2611, 0.317], ["K", "2i", 0.0182, 0.101, 0.6941], ["K", "2i", 0.0698, 0.3923, 0.5897], ["K", "2i", 0.1531, 0.5812, 0.9757], ["K", "2i", 0.1701, 0.0747, 0.1562], ["K", "2i", 0.2157, 0.5809, 0.257], ["K", "2i", 0.3061, 0.8743, 0.9796], ["K", "2i", 0.3323, 0.7443, 0.6179], ["K", "2i", 0.3847, 0.3994, 0.8519], ["K", "2i", 0.3994, 0.8793, 0.4155], ["K", "2i", 0.4198, 0.0698, 0.7543], ["K", "2i", 0.4643, 0.4178, 0.3086], ["Al", "2i", 0.0867, 0.2318, 0.9468], ["Al", "2i", 0.1683, 0.1109, 0.5098], ["Al", "2i", 0.4173, 0.3559, 0.5088], ["Al", "2i", 0.4287, 0.2815, 0.0771], ["As", "2i", 0.1337, 0.9061, 0.54], ["As", "2i", 0.172, 0.7942, 0.1586], ["As", "2i", 0.2269, 0.373, 0.0948], ["As", "2i", 0.2775, 0.1284, 0.9315], ["As", "2i", 0.2852, 0.5112, 0.4614], ["As", "2i", 0.3023, 0.6635, 0.8147], ["As", "2i", 0.3071, 0.1582, 0.3916], ["As", "2i", 0.3661, 0.2797, 0.646]], "relaxed_in": "r²SCAN+rVV10", "starting_structure": "a measured one from the Crystallography Open Database"}, "ground_state": {"method": "r²SCAN+rVV10", "program": "our DFT code", "energy_above_hull_meV_per_atom": 0, "magnetic_order": "none"}, "notes_on_the_results": {"notes": ["VASP then ran HSE06 on two of the defect's structures and on the perfect cell, with the atoms held. Those are the states that were stable in r²SCAN or might become so, and the hybrid hasn't tested any other charge. The valence-band top is the perfect cell's highest level, moved by r²SCAN's step from its k-point to the true top, and the gap of 1.2 eV is HSE06's by our DFT code.", "As the Fermi level rises through the gap, the defect's charge goes from 0 to −1. (0/−1) isn't settled: at a charge of 0, the study in r²SCAN, with self-interaction taken out, traps its hole, and the hybrid binds it less than that study does, and by under 0.6 eV if at all, on a structure from that study. It isn't known whether the defect can turn positive.", "Counting from the valence-band top, the study from r²SCAN+rVV10's energies, in the same gap, has (0/−1) at 0.37 eV. That study's energy at a charge of 0 isn't plain r²SCAN's, whose self-interaction tends to spread a carrier. The trapped hole's energy is taken from its orbital, as calculated in the same structure without that carrier.", "At a charge of −1, it has 3 As at 2.52 to 2.64 Å and 1 Al at 3.04 Å, where Al had 3 As at 2.34 to 2.45 Å and 1 Al at 2.97 Å.", "With self-interaction taken out, the study in r²SCAN traps a hole 0.37 eV from the valence-band top, at a charge of 0. Methods can differ by half an eV or more on such a carrier, even on one structure.", "These further numbers aren't settled. A state at a charge of 0 isn't counted, since a carrier is bound less than in r²SCAN with its self-interaction taken out. If it is counted, then by HSE06's own states, at 0 and −1, (0/−1) lies 0.17 eV above the valence-band top. The energy of so spread a hole depends on the cell. At its one k-point, the perfect crystal's highest filled level lies 0.01 eV below the valence-band top, and the hole gains up to 0.04 eV by exchange with itself.", "No starting structure put a second hole into the first one's distortion, so a state with two may lie lower than any here, which would deepen its level or add one.", "Another form of this crystal is 3 meV per atom lower, so this one may be unstable to a distortion that this supercell can't hold.", "The remaining notes are on the crystal's structure and ground state.", "At its size, the gap in r²SCAN+rVV10 is typically 20 to 40% too narrow, by our tests, and can be under half the real one."]}, "run_times": {"this_property": ["Our DFT code, r²SCAN single point, 2 runs (48 atoms): 19 s (8 k-points) and 29 s (30 k-points) on 16 vCPUs.", "Our DFT code, r²SCAN single point with band energies, 3 runs (48 atoms, 18 k-points): from 20 s (bands at 7 k-points) to 2.4 min (bands at 94 k-points) on 16 vCPUs, summing to 3.6 min.", "Our DFT code, HSE06 single point (48 atoms, 4 k-points): 14 min on 32 vCPUs (Intel Xeon).", "Our DFT code, r²SCAN DFPT Γ-point phonons, permittivity and Born charges with their ground state (48 atoms, 18 k-points, further k-points of its own for the field's response): 93 min on 16 vCPUs (Intel Xeon).", "pydefect, finite-size charge corrections, 15 runs: 2 to 3 s each on 4 vCPUs (AMD EPYC), summing to 34 s.", "Its runs, timed or not, include those on the perfect crystal, and the semilocal search for the defect's structures."]}}